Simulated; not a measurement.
{"formula": "BaCa2Au2", "space_group": "Cmc2_1", "property": "electric field gradients and quadrupole couplings", "method": {"name": "r²SCAN", "program": "dft", "known_error": "These runs use's own PAW data, which differ from the ground state's."}, "notes": ["The gradients are for atoms at rest. Vzz is the tensor's principal value of largest size. A coupling is the size of eQVzz/h, for the isotope's tabulated quadrupole moment Q (Stone, IAEA, INDC(NDS)-0833, 2021). A site's number counts its element's sites in the structure's order.", "Spin–orbit coupling is left out, which can move the gradients at and beside Au. In our tests it moved some heavy elements' by next to nothing, and Bi's in Bi₂Se₃ by over half."], "caution": "Some of these results are doubtful; see the notes after them.", "structure": {"cell": {"a": 4.383, "b": 14.89, "c": 9.703}, "sites": [["Ba", "4a", 0, 0.0996, 0], ["Ca", "4a", 0, 0.1803, 0.369], ["Ca", "4a", 0, 0.3895, 0.1474], ["Au", "4a", 0, 0.2494, 0.6715], ["Au", "4a", 0, 0.4549, 0.8442]], "relaxed_in": "r²SCAN", "starting_structure": "a calculated one from the Alexandria database"}, "values": {"sites": {"Ba": {"Vzz_1e21_V_per_m2": -5.56, "asymmetry": 0.53, "isotope": "137Ba", "quadrupole_coupling_size_MHz": 31.7, "highest_NQR_line_MHz": 16.6}, "Ca1": {"Vzz_1e21_V_per_m2": 1.2, "asymmetry": 0.39, "isotope": "43Ca", "quadrupole_coupling_size_MHz": 1.18, "highest_NQR_line_MHz": 0.249}, "Ca2": {"Vzz_1e21_V_per_m2": -0.48, "asymmetry": 0.65, "isotope": "43Ca", "quadrupole_coupling_size_MHz": 0.478, "highest_NQR_line_MHz": 0.098}, "Au1": {"Vzz_1e21_V_per_m2": -7.84, "asymmetry": 0.94, "Vzz_axis": "towards a neighbouring Ca", "isotope": "197Au", "quadrupole_coupling_size_MHz": 104, "highest_NQR_line_MHz": 59.0}, "Au2": {"Vzz_1e21_V_per_m2": -8.32, "asymmetry": 0.22, "Vzz_axis": "at 82° to its shortest bond (to Ca)", "isotope": "197Au", "quadrupole_coupling_size_MHz": 110, "highest_NQR_line_MHz": 55.5}}}, "ground_state": {"method": "r²SCAN", "program": "dft", "energy_above_hull_meV_per_atom": 49, "magnetic_order": "none"}, "notes_on_the_results": {"notes": ["By Löwdin's projections in the DFT code, Au1's d orbitals hold 9.70 electrons, and dxy + dx²−y² − (dxz + dyz)/2 − dz² is 0.00, with z along the axis of Vzz; Au2's d orbitals hold 9.70 electrons, and dxy + dx²−y² − (dxz + dyz)/2 − dz² is −0.01, with z along the axis of Vzz. These counts move charge from anions to cations, so they compare only between sites with like neighbours, and to about 0.03 electron. A positive imbalance makes Vzz more positive, but uneven p orbitals, which aren't counted, often outweigh it.", "The gradient at Au1 and Au2 is less sure than the known error says. Those of linear gold(I) were 11 to 38% too small, and those of square-planar gold(III) up to 1.9 mm/s off, most of all where the measured one is near zero.", "At Ba, Ca1 and Ca2, a coarser mesh of k-points may change the gradient by up to a quarter, or by 0.04 × 10²¹ V/m² where it is small.", "Where the asymmetry is near 1, Vzz's sign and axis say little."]}, "run_times": {"this_property": ["r²SCAN single point with electric field gradients (10 atoms, 1,500 k-points): 1.9 min on 16 vCPUs (Intel Xeon).", "r²SCAN single point with electric field gradients on a coarser k-mesh as a check (10 atoms, 600 k-points): 2.6 min on 4 vCPUs (Intel Xeon).", "r²SCAN single point (10 atoms, 288 k-points): 71 s on 4 vCPUs (AMD EPYC).", "Together these used 45 vCPU-minutes."]}}